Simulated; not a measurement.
{"formula": "ZrPdAs2", "space_group": "P4/nmm", "property": "electric field gradients and quadrupole couplings", "method": {"name": "r²SCAN", "program": "dft", "known_error": "In our tests on 74 crystals, 83 quadrupole couplings of various elements lay typically 10% from the measured ones, and within 25% four times in five, though small ones can be far off."}, "notes": ["The gradients are for atoms at rest. Vzz is the tensor's principal value of largest size. A coupling is the size of eQVzz/h, for the isotope's tabulated quadrupole moment Q (Stone, IAEA, INDC(NDS)-0833, 2021). A site's number counts its element's sites in the structure's order."], "caution": "Some of these results are doubtful; see the notes after them.", "structure": {"origin_choice": 2, "cell": {"a": 3.881, "c": 9.373}, "sites": [["Zr", "2c", 0.25, 0.25, 0.2734], ["Pd", "2a", 0.75, 0.25, 0], ["As", "2b", 0.75, 0.25, 0.5], ["As", "2c", 0.25, 0.25, 0.8171]], "relaxed_in": "r²SCAN", "starting_structure": "a calculated one from the Alexandria database"}, "values": {"sites": {"Zr": {"Vzz_1e21_V_per_m2": -1.36, "asymmetry": 0.0, "isotope": "91Zr", "quadrupole_coupling_size_MHz": 5.79, "highest_NQR_line_MHz": 1.74}, "Pd": {"Vzz_1e21_V_per_m2": null}, "As1": {"Vzz_1e21_V_per_m2": -19.3, "asymmetry": 0.0, "Vzz_axis": "along c", "isotope": "75As", "quadrupole_coupling_size_MHz": 145, "highest_NQR_line_MHz": 72.7}, "As2": {"Vzz_1e21_V_per_m2": 7.52, "asymmetry": 0.0, "Vzz_axis": "along c", "isotope": "75As", "quadrupole_coupling_size_MHz": 56.5, "highest_NQR_line_MHz": 28.3}}}, "ground_state": {"method": "r²SCAN", "program": "dft", "energy_above_hull_meV_per_atom": 61, "magnetic_order": "none"}, "notes_on_the_results": {"notes": ["In 10²¹ V/m², Vzz comes out as +7.08 (asymmetry 0.00) at Pd. That isn't given as a value, since it's what is left of large parts that cancel, on which our codes have disagreed.", "By Löwdin's projections, As1's p orbital along the axis of Vzz holds 1.34 electrons, and the two across it 1.05 each on average; As2's p orbital along the axis of Vzz holds 1.20 electrons, and the two across it 1.28 each on average. These counts move charge from anions to cations, so they compare only between sites with like neighbours, and to about 0.03 electron. In our tests such counts followed large changes of a gradient, but not always those of about 10%.", "At Zr, a coarser mesh of k-points may change the gradient by up to a quarter, or by 0.04 × 10²¹ V/m² where it is small."]}, "run_times": {"this_property": ["r²SCAN single point with electric field gradients (8 atoms, 2,700 k-points): 15 s on 16 vCPUs (AMD EPYC).", "r²SCAN single point with electric field gradients (8 atoms, 1,280 k-points): 24 s on 4 vCPUs (AMD EPYC).", "r²SCAN single point (8 atoms, 648 k-points): 21 s on 4 vCPUs (AMD EPYC).", "Together these used 7.0 vCPU-minutes."]}}